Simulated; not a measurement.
{"formula": "ZrVPd6", "space_group": "P4/mmm", "property": "electric field gradients and quadrupole couplings", "method": {"name": "r²SCAN", "program": "our DFT code", "known_error": "In our tests on 74 crystals, none a known magnet or with a U, 83 quadrupole couplings lay typically 10% from the measured ones, but small ones can be far off, and in four salts with nearly degenerate d orbitals Fe's Mössbauer splittings were mostly 1.6 to 3 times too large."}, "notes": ["The gradients are for atoms at rest. Vzz is the tensor's principal value of largest size. A coupling is the size of eQVzz/h, for the isotope's tabulated quadrupole moment Q (Stone, IAEA, INDC(NDS)-0833, 2021). A site's number counts its element's sites in the structure's order.", "The gradients are those of the magnetic state, whose order, uneven filling of the orbitals or slight distortion can give a site a gradient or an asymmetry that the structure's symmetry forbids. Where it makes a site's atoms differ, the largest is given. An NQR line leaves out the hyperfine field of that order, which would split it.", "The remaining notes are on the crystal's structure and ground state.", "r²SCAN can give a metal moments that are too large, or that the real one lacks, and can choose the wrong order."], "caution": "Some of these results are doubtful; see the notes after them.", "structure": {"cell": {"a": 3.951, "c": 7.864}, "sites": [["Zr", "1a", 0, 0, 0], ["V", "1b", 0, 0, 0.5], ["Pd", "1c", 0.5, 0.5, 0], ["Pd", "1d", 0.5, 0.5, 0.5], ["Pd", "4i", 0, 0.5, 0.2555]], "relaxed_in": "r²SCAN", "starting_structure": "a calculated one from the Alexandria database"}, "values": {"sites": {"Zr": {"Vzz_1e21_V_per_m2": -0.08, "asymmetry": 0.0, "isotope": "91Zr", "quadrupole_coupling_size_MHz": 0.346, "highest_NQR_line_MHz": 0.104}, "V": {"Vzz_1e21_V_per_m2": 0.26, "asymmetry": 0.0, "Vzz_axis": "along c", "isotope": "51V", "quadrupole_coupling_size_MHz": 0.326, "highest_NQR_line_MHz": 0.07}, "Pd1": {"Vzz_1e21_V_per_m2": -10.4, "asymmetry": 0.0, "isotope": "105Pd", "quadrupole_coupling_size_MHz": 166, "highest_NQR_line_MHz": 49.9}, "Pd2": {"Vzz_1e21_V_per_m2": -5.09, "asymmetry": 0.0, "isotope": "105Pd", "quadrupole_coupling_size_MHz": 81.2, "highest_NQR_line_MHz": 24.4}, "Pd3": {"Vzz_1e21_V_per_m2": -7.8, "asymmetry": 0.03, "isotope": "105Pd", "quadrupole_coupling_size_MHz": 125, "highest_NQR_line_MHz": 37.4}}}, "ground_state": {"method": "r²SCAN", "program": "our DFT code", "energy_above_hull_meV_per_atom": 6, "magnetic_order": "ferromagnetic"}, "notes_on_the_results": {"notes": ["At V, a coarser mesh of k-points changes the gradient by 17%.", "By Löwdin's projections, V's d orbitals hold 3.64 electrons, and dxy + dx²−y² − (dxz + dyz)/2 − dz² is +0.03, with z along the axis of Vzz. These counts move charge from anions to cations, so they compare only between sites with like neighbours, and to about 0.03 electron. A positive imbalance makes Vzz more positive, but uneven p orbitals, which aren't counted, often outweigh it.", "The gradient at Pd1, Pd2 and Pd3 is what is left of large parts that cancel. In our repeats of gradients over 0.3 × 10²¹ V/m² that passed our other checks, our DFT code's and VASP's sizes differed by over a quarter at 3 of 36 sites of Pd and 12 of 55 of Pt.", "At Zr, Pd1, Pd2 and Pd3, a coarser mesh of k-points may change the gradient by up to a quarter, or by 0.04 × 10²¹ V/m² where it is small."]}, "run_times": {"this_property": ["Our DFT code, r²SCAN single point with electric field gradients, 2 runs (8 atoms, spin-polarised): 41 s (1,536 k-points) and 72 s (3,150 k-points) on 16 vCPUs (AMD EPYC).", "Our DFT code, r²SCAN single point, with its SCF unconverged (8 atoms, 784 k-points, spin-polarised): 6.0 min on 4 vCPUs (AMD EPYC).", "Our DFT code, r²SCAN single point (8 atoms, 784 k-points, spin-polarised): 95 s on 16 vCPUs (AMD EPYC).", "Together these used 80 vCPU-minutes."]}}